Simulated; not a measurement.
{"what": "The passage of one Sn atom through monolayer h-BN with a six-atom hole (one ring).", "series": ["Metals through monolayer h-BN with a six-atom hole (one ring) (the metal changes)", "Sn through openings in monolayer h-BN (the opening changes)", "Sn through sheets with a six-atom hole (one ring) (the sheet changes)"], "method": "Plane-wave PAW DFT in our DFT code, with a smooth cutoff about 510 eV, Gaussian smearing of 0.01 eV, a dipole correction and a search for lower electronic states at each minimum and top. Structures, and every value that names no other method, are from r²SCAN+rVV10 on Γ alone, at its own lattice constant. The values of HSE06+rVV10, rev-vdW-DF2, RPBE are single points at those structures, and not their own minima or saddles. HSE06's rVV10 has our DFT code's own fitted damping. RPBE has no dispersion. The periodic cell is neutral, with one guest, and the sheet free-standing, with no substrate, metal film or field. Energies are static, with no zero-point or thermal terms, and with collinear spin and no spin–orbit coupling.", "search": "The learned potential PET-MAD-S 1.6 proposed the structures: it dropped the atom on up to ten spots of each face (or of one, where they're alike) and put it at 16 random places in the sheet, all within 3.5 Å of the defect's middle, and relaxed 1 way through, of which 1 had its minima relaxed in DFT. The minima and tops given here were then relaxed in r²SCAN+rVV10, with every atom free and the cell fixed, the tops by a climbing elastic band. The atom was also dropped into the widest channel in r²SCAN+rVV10 itself. The path is the lowest over all those hops, which may be joined through copies by symmetry. Hops that looked far lower than the highest weren't climbed. No path was tried on which the atom stays behind in place of one of the sheet's, so a lower route may exist.", "lab_check": "The barriers are unchecked, as we found no measured one for a metal's passage through a known opening. Against related measurements, mostly on supported sheets or bulk crystals, r²SCAN+rVV10 missed two of our marks. Taking a top under the free atom's energy plus 0.3 eV as passable, it gave 4 of 5 reported outcomes (3 of them inferred with DFT's help), but not the only one that was blocked, Au at bilayer silica. For K on graphene it gave a binding 46% (0.46 eV) stronger, and a height just over 7% lower, than those on graphite, against marks of 25% and 7%. It met our marks on 6 bond lengths in graphene's holes (1.2% off on average; 4 are EXAFS fits of N-doped carbon powders) and on adatoms' sites and magnetism (5 of 6 right, but not Co's site).", "known_errors": "The search can miss a lower path or minimum. A second one, with other random starts and twice the effort, moved 5 of 58 random cases' barriers by over 0.1 eV: one down by 0.4 eV (53%), and four up by 8 to 14%. Another learned potential led DFT to a barrier over 0.1 eV lower in 2 of 27 (by 4 to 5%), and to such a deeper minimum in 1 of 28 (by 7% of its binding). Cells about twice as large moved 10 barriers by 0.05 eV on average (1.5% of their mean, but 45% of the smallest), and their binding energies by up to 7%, though the cases that depend most on the k-mesh weren't among them. In 4 cases VASP, on the same structures, differed by up to 0.02 eV in the barrier (at most 8%) and up to 0.13 eV in the binding energy (29% of that one).", "definitions": "A minimum counts if the guest has pulled none of the sheet's atoms from its place and lies within 4.3 Å of the defect's axis, or else only where no other was found. A landing is the lowest such one that an atom dropped from that side relaxed into, which can lie within the sheet, or at which the proposed paths stopped at over 0.5 Å from the middle on that side, if the way from there has the same top. A barrier is the path's top over that landing, so it leaves out the energy to get away again afterwards. The binding energy is the free atom's and the empty sheet's, less that of the deepest minimum that counts, which needn't lie on the path. A height is over the sheet's middle plane, as that lies about the atom. The solid metal is β-Sn.", "empty_sheet": {"cell": "B33N33", "unstrained_lattice_constant_A": 2.499, "faces_are_alike": true, "widest_straight_channel_radius_to_the_nuclei_A": 2.84, "buckling_A": 0.01, "cell_moment_muB": {"r²SCAN+rVV10": 0.0, "HSE06+rVV10": 0.0, "rev-vdW-DF2": 0.0, "RPBE": 0.0}, "highest_filled_and_lowest_empty_level_from_the_upper_vacuum_eV": {"r²SCAN+rVV10": [-5.41, -2.42], "HSE06+rVV10": [-6.14, -2.23]}, "about": "This is the lowest form that was found from starts near the plain cut. One whose atoms have hopped to other sites could be lower.", "largest_move_as_the_opening_relaxed_A": 0.33}, "free_atom_moment_muB": {"r²SCAN+rVV10": 2.0, "HSE06+rVV10": 2.0, "rev-vdW-DF2": 2.0, "RPBE": 2.0}, "outcome": "A negative barrier means that those single points put the top's structure under the landing's, so that they show no barrier at that structure. In r²SCAN+rVV10 the opening holds the atom 5.0 eV more tightly than the perfect sheet does, so getting away costs more than passing.", "energies": {"barrier_from_above_eV": {"r²SCAN+rVV10": 0.01, "HSE06+rVV10": -0.02, "rev-vdW-DF2": 0.03, "RPBE": 0.06}, "binding_energy_eV": {"r²SCAN+rVV10": 5.61, "HSE06+rVV10": 5.69, "rev-vdW-DF2": 5.62, "RPBE": 4.98}, "top_over_the_free_atom_eV": {"r²SCAN+rVV10": -5.6, "HSE06+rVV10": -5.71, "rev-vdW-DF2": -5.59, "RPBE": -4.92}, "deepest_minimum_over_the_solid_metal_eV": {"r²SCAN+rVV10": -2.22}, "top_over_the_solid_metal_eV": {"r²SCAN+rVV10": -2.21}, "deepest_minimum_over_an_adatom_on_the_perfect_sheet_eV": {"r²SCAN+rVV10": -5.05, "HSE06+rVV10": -5.15, "rev-vdW-DF2": -5.11, "RPBE": -4.94}, "top_over_an_adatom_on_the_perfect_sheet_eV": {"r²SCAN+rVV10": -5.04, "HSE06+rVV10": -5.17, "rev-vdW-DF2": -5.07, "RPBE": -4.88}}, "agreement": {"barrier_from_above": "The 4 functionals span 0.08 eV, and differ in sign.", "binding_energy": "The 4 functionals span 0.71 eV (13% of r²SCAN+rVV10's value), and agree on the sign.", "top_over_the_free_atom": "The 4 functionals span 0.79 eV (14% of r²SCAN+rVV10's value), and agree on the sign."}, "landing_from_above": {"height_A": 0.25, "nearest_neighbours_A": {"N": [2.06]}, "guest_hirshfeld_moment_muB": 0.0, "guest_bader_charge_e": 0.94, "largest_move_of_a_sheet_atom_A": 0.35, "cell_moment_muB": {"r²SCAN+rVV10": 0.0, "HSE06+rVV10": 0.0, "rev-vdW-DF2": 0.0, "RPBE": 0.0}, "highest_filled_and_lowest_empty_level_from_the_upper_vacuum_eV": {"r²SCAN+rVV10": [-5.09, -3.6], "HSE06+rVV10": [-5.72, -3.41]}}, "top_of_the_path": {"height_A": -0.0, "nearest_neighbours_A": {"N": [2.05]}, "guest_hirshfeld_moment_muB": 0.0, "guest_bader_charge_e": 0.96, "largest_move_of_a_sheet_atom_A": 0.31, "cell_moment_muB": {"r²SCAN+rVV10": 0.0, "HSE06+rVV10": 0.0, "rev-vdW-DF2": 0.0, "RPBE": 0.0}, "highest_filled_and_lowest_empty_level_from_the_upper_vacuum_eV": {"r²SCAN+rVV10": [-5.08, -3.7], "HSE06+rVV10": [-5.74, -3.49]}, "energy_of_bending_the_sheet_alone_eV": 1.3}, "path": {"about": "From above to below, in r²SCAN+rVV10. Energies count from the landing from above, and the images' include the smearing's entropy.", "steps": [{"minimum_eV": 0.0, "height_A": 0.25, "nearest_neighbours_A": {"N": [2.06]}}, {"hop": "climbed", "top_eV": 0.01, "images_height_A": [0.25, 0.2, -0.0, -0.2, -0.24], "images_eV": [0.0, 0.0, 0.01, 0.0, 0.0], "images_cell_moment_muB": [0, 0, 0, 0, 0]}, {"minimum_eV": 0.0, "height_A": -0.25, "nearest_neighbours_A": {"N": [2.06]}}], "crosses_this_far_from_the_axis_A": 0.9}, "structures": {"about": "Cartesian positions in Å, from r²SCAN+rVV10, of the guest and of 24 of the sheet's atoms about its way.", "cell": [[14.996, 0.0, 0.0], [-7.498, 12.987, 0.0], [0.0, 0.0, 14.0]], "empty": ["B -1.15 3.59 0.00", "N 0.00 2.84 0.00", "N -1.25 5.06 0.00", "B 2.54 -2.80 0.00", "N 2.46 -1.42 0.00", "B 2.79 1.61 0.00", "N 3.77 0.70 0.00", "B 1.15 3.59 0.00", "N 2.49 2.91 0.01", "N 1.25 5.06 0.00", "B 3.69 -0.80 0.00", "B 5.03 1.44 0.00", "B 3.77 3.64 0.01", "B -5.03 1.44 0.00", "N -3.77 0.70 0.00", "B -2.54 -2.80 0.00", "N -1.28 -3.61 0.00", "B -3.69 -0.80 0.00", "N -2.46 -1.42 0.00", "B -2.79 1.61 0.00", "B -3.77 3.64 -0.01", "N -2.49 2.91 -0.01", "B 0.00 -3.22 0.00", "N 1.28 -3.61 0.00"], "landing_from_above": ["Sn 0.00 0.92 0.28", "B -1.23 3.65 -0.03", "N 0.00 2.95 -0.08", "N -1.25 5.08 -0.05", "B 2.53 -2.81 -0.09", "N 2.43 -1.44 -0.06", "B 2.50 1.49 0.16", "N 3.68 0.72 0.14", "B 1.23 3.65 -0.03", "N 2.48 2.90 0.07", "N 1.25 5.08 -0.05", "B 3.65 -0.76 0.05", "B 4.97 1.43 0.12", "B 3.75 3.61 0.05", "B -4.97 1.43 0.12", "N -3.68 0.73 0.14", "B -2.53 -2.81 -0.09", "N -1.28 -3.63 -0.17", "B -3.65 -0.76 0.05", "N -2.43 -1.44 -0.06", "B -2.50 1.49 0.16", "B -3.75 3.61 0.05", "N -2.48 2.90 0.07", "B 0.00 -3.25 -0.17", "N 1.28 -3.63 -0.17"], "top_of_the_path": ["Sn 0.00 0.91 0.00", "B -1.24 3.66 0.00", "N 0.00 2.96 0.01", "N -1.25 5.09 0.00", "B 2.53 -2.81 0.00", "N 2.43 -1.44 -0.01", "B 2.50 1.49 0.00", "N 3.68 0.73 0.00", "B 1.24 3.66 0.01", "N 2.48 2.90 0.00", "N 1.25 5.09 0.00", "B 3.65 -0.77 0.00", "B 4.97 1.43 0.00", "B 3.75 3.61 0.00", "B -4.97 1.43 0.00", "N -3.68 0.73 0.00", "B -2.53 -2.81 0.00", "N -1.28 -3.64 0.00", "B -3.65 -0.77 0.00", "N -2.43 -1.44 0.00", "B -2.50 1.49 0.00", "B -3.75 3.61 0.00", "N -2.48 2.90 0.00", "B 0.00 -3.25 -0.01", "N 1.28 -3.64 -0.01"]}, "run_times": ["relaxation with r²SCAN+rVV10 in our DFT code (2 atoms): 4 s on 8 vCPUs (AMD EPYC).", "starting structures, relaxed by the learned potential PET-MAD-S 1.6 (66 atoms): 75 s on 4 vCPUs (AMD EPYC).", "r²SCAN+rVV10 relaxations in our DFT code, with searches for lower electronic states, 22 runs (66 to 67 atoms): 25 to 447 s each on 16 vCPUs (AMD EPYC, Intel Xeon).", "a search for resting places and paths, by the learned potential PET-MAD-S 1.6 (67 atoms): 166 s on 8 vCPUs (AMD EPYC).", "r²SCAN+rVV10 climbing elastic band in our DFT code, with a search for lower electronic states at its top (67 atoms): 303 s on 16 vCPUs (Intel Xeon).", "single points in our DFT code, with searches for lower electronic states, by r²SCAN+rVV10, rev-vdW-DF2, RPBE, 4 runs (1 to 67 atoms): 45 to 323 s each on 16 vCPUs (AMD EPYC, Intel Xeon).", "HSE06+rVV10 single point in our DFT code, started from r²SCAN+rVV10's, with searches for lower electronic states, 2 runs (67 atoms): 19 to 24 s each on one H100.", "single points in our DFT code, with searches for lower electronic states, by r²SCAN+rVV10 (66 atoms): 69 s on 16 vCPUs (AMD EPYC).", "HSE06+rVV10 single point in our DFT code, started from r²SCAN+rVV10's, with searches for lower electronic states, 2 runs (1 to 66 atoms): 21 to 29 s each on one H200.", "r²SCAN+rVV10 relaxation of the solid metal in our DFT code (2 atoms): 38 s on 8 vCPUs (AMD EPYC)."]}